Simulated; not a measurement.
{"formula": "PbS", "space_group": "Fm-3m", "property": "the elastic constants, and the bulk, shear and Young's moduli", "method": {"name": "small strains, starting from the crystal as relaxed in MS2", "program": "VASP 6.6.1", "run_in": "MS2", "as_run": ["VASP strained the relaxed crystal, in MS2."], "in_general": "The cell is strained slightly along each independent direction, its atoms are relaxed, and the elastic constants are read from the stresses, in the ground state's own method and magnetic order. The moduli are Hill's means for a dense polycrystal at 0 K. They say how a perfect crystal gives at first, and nothing of when it yields or breaks. Our DFT code, VASP or ABINIT gives the forces and stresses, and our own scripts fit the constants to them. Outside our DFT code they also relax the atoms, and they correct VASP's stress for its cutoff."}, "notes": ["VASP strained the relaxed crystal, in MS2."], "caution": "Some of these results are doubtful; see the notes after them.", "structure": {"cell": {"a": 5.938}, "sites": [["Pb", "4a", 0, 0, 0], ["S", "4b", 0.5, 0.5, 0.5]], "relaxed_in": "MS2", "starting_structure": "a measured one from the Crystallography Open Database"}, "values": {"bulk_modulus_in_GPa": 59, "shear_modulus_in_GPa": 32, "Young's_modulus_in_GPa": 81}, "notes_on_the_results": {"notes": ["Elastic constants in GPa (atoms relaxed under strains of about 1%): C₁₁ = 144, C₁₂ = 17.0, C₄₄ = 19.4.", "A polycrystal, by Hill's mean: bulk modulus 59.5 GPa, shear modulus 32.0 GPa, Young's modulus 81.4 GPa, Poisson's ratio 0.27. The crystal is so anisotropic that the mean is only a rough guide, since Reuss's and Voigt's bounds put the shear modulus between 26.9 and 37.1 GPa."]}, "run_times": {"this_calculation": ["The learned potential PET-OMat, finite-difference Hessian to precondition DFT's relaxation, 2 runs (2 atoms): 1 s each on 4 vCPUs (AMD EPYC).", "VASP, MS2 relaxation in a fixed cell for the elastic constants, 2 runs (2 atoms, 7×7×7 k-mesh, 1 step): 33 to 34 s each on 4 vCPUs (AMD EPYC).", "Together these used 4.6 vCPU-minutes."]}}